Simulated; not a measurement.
{"formula": "HfMn3B2", "space_group": "P6/mmm", "property": "optical response and colour of a metal", "method": {"name": "r²SCAN", "program": "dft", "known_error": "In our tests on 21 metals, its reflectance near 633 nm missed the measured one by 4 percentage points in the median, but by 19 to 28 in copper, TiN and AuAl₂, and in an earlier test by 38 in VN."}, "notes": ["The spectrum is that of independent particles, without local fields or spin–orbit coupling. The free electrons' damping isn't calculated, but taken as 0.1 eV. The transitions between bands are smeared by 0.1 eV, and their lifetimes, which would smooth peaks and dips, are left out.", "A reflectance is a flat surface's at normal incidence, and the colour is that of its mirror reflection in daylight. They and ε are means over polarisations. The film is free-standing and has that mean ε, and the sunlight is AM1.5G. The sphere is far smaller than the wavelength, and a value for a range is a mean over photon energy.", "These are the figures of the magnetic order that is given, and can change much with that order. The plasma energy and colour can be far off if the moments are false.", "The lowest plasmon is taken as the first energy at which ε₁ rises through zero with an ε₂ under 2, or under 5 if that zero is sharp. The strongest peak of energy loss can lie far higher. Over 8 eV ε₁ often grazes zero, so the plasmon can be many eV wide, and another zero could have counted. Its energy hasn't been tested against measurement.", "The remaining notes are on the crystal's structure and ground state.", "r²SCAN can give a metal moments that are too large, or that the real one lacks, and can choose the wrong order."], "structure": {"cell": {"a": 5.006, "c": 3.094}, "sites": [["Hf", "1a", 0, 0, 0], ["Mn", "3g", 0.5, 0, 0.5], ["B", "2c", "1/3", "2/3", 0]], "relaxed_in": "r²SCAN", "starting_structure": "a calculated one from the Alexandria database"}, "values": {"unscreened_plasma_energy_of_free_electrons_eV": 3.93, "least_unscreened_plasma_energy_over_polarisations_eV": 2.94, "polarisation_of_plasmon_and_onset": "along c", "lowest_plasmon_eV": 14.98, "interband_onset_eV": null, "reflectance_percent": {"450 nm": 47, "550 nm": 48, "633 nm": 51, "650 nm": 52}, "permittivity_at_633_nm": {"ε1": 4.2, "ε2": 21}, "interband_ε2": {"0.5 eV": 58, "0.75 eV": 38, "1 eV": 27, "1.25 eV": 20, "1.5 eV": 18, "2 eV": 20, "3 eV": 15, "5 eV": 9.9}, "colour_CIELAB": {"L*": 75, "a*": 0, "b*": 2, "C*": 2}, "sunlight_absorbed_by_an_opaque_piece_percent": 45, "daylight_through_a_10_nm_film_percent": 23, "width_of_hyperbolic_range_eV": 0.0, "absorption_of_a_small_sphere_in_water_um2_per_um3": {"400 to 700 nm": 14, "700 to 1350 nm": 5.4}, "mean_interband_ε2_from_800_to_2500_nm": 31}, "ground_state": {"method": "r²SCAN", "program": "dft", "energy_above_hull_meV_per_atom": 158, "magnetic_order": "ferromagnetic"}, "notes_on_the_results": {"notes": ["The free electrons' plasma energy is 3.93 eV (2.9 across c and 5.4 along c). The plasmon is given for light polarised along c, where the crystal conducts best. That polarisation's ε₁ first rises through zero at 2.03 eV, but with an ε₂ of 9.0 that is too damped to count as a plasmon. The lowest zero that is sharp, or has little loss, is the plasmon at 14.98 eV.", "Up to 8 eV, the mean ε₂ of the transitions between bands has a local peak of 21 at 1.8 eV. For light polarised along c, the ε₂ of the transitions between bands is already over 1 at 0.3 eV, the lowest energy that is looked at, so no onset is given. A clear window, in which it stays under 1 just above the plasmon, is looked for only where the plasmon lies under 5 eV.", "At 633 nm, by axis, ε is 6.8 + 26i across c and −1.0 + 9.3i along c. Depending on the polarisation, it reflects 55% across c and 43% along c, a contrast of 11 points by the unrounded values.", "The absorption of a small sphere of it in water has no strong, clear peak between 0.5 and 5 eV, but rises to 49 μm² per μm³ by 5 eV. The sphere's plasmon needs ε₁ near −3.5 and a small ε₂.", "From 5.58 eV to 6.98 eV, ε₁ is negative for one polarisation and positive for another, and that is the widest of several such stretches. But to count as hyperbolic it has to be larger in size than ε₂ in both, and no such range is 0.05 eV wide. Within that stretch it comes nearest at 6.32 eV, where ε is 1.9 + 6.9i across c and −3.4 + 9.4i along c."]}, "run_times": {"this_property": ["r²SCAN single point with independent-particle optics (6 atoms, 1,600 k-points, 87 bands, k·p interpolation between the k-points, spin-polarised): 2.1 min on 4 vCPUs (Intel Xeon)."]}}